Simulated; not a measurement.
{"material": "amorphous Ca₀.₇Sc₀.₃O₁.₁₅ on 4H-SiC", "family": "amorphous insulators on GaN and silicon carbide", "design": {"channel": "4H-SiC", "host": "Ca", "guest": "Sc", "share": 0.3, "nitrogen": 0}, "what": "one periodic stack of amorphous Ca₀.₇Sc₀.₃O₁.₁₅ and 4H-SiC(0001), with two interfaces", "formula": "Ca33Sc14C120H24O66Si120", "method": "Quenched from the melt with the learned potential PET-MAD, and partly relaxed in r²SCAN with the channel's inner planes held. The barriers use this stack's line-up, HSE06 edges for the channel, and dielectric-dependent PBE0 edges for the vibrating glass. The channel is two mirrored halves, whose backs are capped with hydrogen and face each other across a gap.", "check_against_measurements": {"summary": "Barriers for holes were compared with 18 photoemission values from three groups, mostly of simple oxides on GaN. A change of insulator within one group's values was 0.63 eV off, against 1.03 eV for predicting no change, but among the metal oxides alone it was hardly better than predicting no change. Barriers for electrons failed the same check (1.6 eV off, no better than no change), and oxynitrides, the interface's own dipole and the other properties are unchecked.", "properties": {"barrier for holes": {"bar": "missed, with an error in a change of 0.63 eV, where 0.5 was allowed and predicting no change gives 1.03", "least_change_taken_as_resolved": "0.65 eV"}}, "failed": {"barrier for electrons": "an error in a change of 1.63 eV, against a bar of 0.50 and 1.60 for predicting no change"}}, "known_limit": "Against 12 measured cases on GaN and SiC, ten of this method's conduction edges were within about 0.8 eV, as often high as low. MgO's was about 3 eV too low, and that of an oxide of Al and Ti 1.5 eV too high. So a change in the barrier for electrons between insulators was no better than predicting none.", "caveats": ["By our own rule, a cell is partly crystallised if its cations' strongest Bragg peak is over half a perfect crystal's. Glassy ones have 0.15 to 0.4 of it, and some lie between.", "The hybrid's gaps of these glasses can miss those of real films by about 2 eV either way. Silica's is 9.9 eV against a measured 8.9 (Afanas'ev and Stesmans, 2000), and MgO's barriers on GaN are 2.3 eV for holes and 0.1 for electrons, against a measured 1.2 and 2.8 (Supardan and colleagues, 2019)."], "quench_ps": 13.8, "partly_crystallised": false, "strongest_bragg_peak_of_the_cations": 0.361, "barriers_ev": {"electrons": -0.618, "holes": 2.743}, "r2scan_gap_at_one_k_point_ev": 1.375, "largest_force_left_ev_angstrom": 0.105, "structure_from_learned_potential": {"lattice_angstrom": [[9.228, 5.328, 0.0], [-9.228, 5.328, 0.0], [0.0, 0.0, 53.813]], "sites_fractional": [["Si", 0.9919, 0.4978, 0.5093], ["Si", 0.1742, 0.8321, 0.5099], ["Si", 0.9986, 0.9942, 0.5105], ["Si", 0.1717, 0.3436, 0.5103], ["Si", 0.3328, 0.6651, 0.5102], ["Si", 0.3338, 0.1677, 0.5026], ["Si", 0.5074, 0.5008, 0.5099], ["Si", 0.663, 0.8327, 0.5099], ["Si", 0.5088, 0.0093, 0.5107], ["Si", 0.6684, 0.3317, 0.5105], ["Si", 0.8359, 0.6724, 0.5104], ["Si", 0.8439, 0.166, 0.5097], ["C", 0.1658, 0.6637, 0.4977], ["C", 0.3381, 0.0022, 0.4976], ["C", 0.1652, 0.1685, 0.4989], ["C", 0.34, 0.5025, 0.4978], ["C", 0.4982, 0.8366, 0.4984], ["C", 0.5026, 0.3326, 0.4972], ["C", 0.6686, 0.6691, 0.4978], ["C", 0.8345, 0.9959, 0.4976], ["C", 0.6749, 0.1695, 0.4981], ["C", 0.8282, 0.5018, 0.4976], ["C", 0.0063, 0.8342, 0.498], ["C", 0.0038, 0.336, 0.4974], ["Si", 0.166, 0.6657, 0.4629], ["Si", 0.3343, 0.9995, 0.462], ["Si", 0.1652, 0.1669, 0.4624], ["Si", 0.3345, 0.501, 0.4629], ["Si", 0.4998, 0.8341, 0.4631], ["Si", 0.5014, 0.334, 0.4619], ["Si", 0.667, 0.6674, 0.4629], ["Si", 0.833, 0.9986, 0.4628], ["Si", 0.6687, 0.1672, 0.463], ["Si", 0.8323, 0.5004, 0.4628], ["Si", 0.0004, 0.8327, 0.463], ["Si", 0.0007, 0.3342, 0.4627], ["C", 0.1667, 0.5, 0.4509], ["C", 0.3333, 0.8333, 0.4509], ["C", 0.1667, 1.0, 0.4509], ["C", 0.3333, 0.3333, 0.4509], ["C", 0.5, 0.6667, 0.4509], ["C", 0.5, 0.1667, 0.4509], ["C", 0.6667, 0.5, 0.4509], ["C", 0.8333, 0.8333, 0.4509], ["C", 0.6667, 1.0, 0.4509], ["C", 0.8333, 0.3333, 0.4509], ["C", 0.0, 0.6667, 0.4509], ["C", 0.0, 0.1667, 0.4509], ["Si", 0.1667, 0.5, 0.4157], ["Si", 0.3333, 0.8333, 0.4157], ["Si", 0.1667, 1.0, 0.4157], ["Si", 0.3333, 0.3333, 0.4157], ["Si", 0.5, 0.6667, 0.4157], ["Si", 0.5, 0.1667, 0.4157], ["Si", 0.6667, 0.5, 0.4157], ["Si", 0.8333, 0.8333, 0.4157], ["Si", 0.6667, 1.0, 0.4157], ["Si", 0.8333, 0.3333, 0.4157], ["Si", 0.0, 0.6667, 0.4157], ["Si", 0.0, 0.1667, 0.4157], ["C", 0.1667, 0.6667, 0.404], ["C", 0.3333, 0.0, 0.404], ["C", 0.1667, 0.1667, 0.404], ["C", 0.3333, 0.5, 0.404], ["C", 0.5, 0.8333, 0.404], ["C", 0.5, 0.3333, 0.404], ["C", 0.6667, 0.6667, 0.404], ["C", 0.8333, 0.0, 0.404], ["C", 0.6667, 0.1667, 0.404], ["C", 0.8333, 0.5, 0.404], ["C", 0.0, 0.8333, 0.404], ["C", 0.0, 0.3333, 0.404], ["Si", 0.1667, 0.6667, 0.3689], ["Si", 0.3333, 0.0, 0.3689], ["Si", 0.1667, 0.1667, 0.3689], ["Si", 0.3333, 0.5, 0.3689], ["Si", 0.5, 0.8333, 0.3689], ["Si", 0.5, 0.3333, 0.3689], ["Si", 0.6667, 0.6667, 0.3689], ["Si", 0.8333, 0.0, 0.3689], ["Si", 0.6667, 0.1667, 0.3689], ["Si", 0.8333, 0.5, 0.3689], ["Si", 0.0, 0.8333, 0.3689], ["Si", 0.0, 0.3333, 0.3689], ["C", 1.0, 0.5, 0.3573], ["C", 0.1667, 0.8333, 0.3573], ["C", 0.0, 0.0, 0.3573], ["C", 0.1667, 0.3333, 0.3573], ["C", 0.3333, 0.6667, 0.3573], ["C", 0.3333, 0.1667, 0.3573], ["C", 0.5, 0.5, 0.3573], ["C", 0.6667, 0.8333, 0.3573], ["C", 0.5, 1.0, 0.3573], ["C", 0.6667, 0.3333, 0.3573], ["C", 0.8333, 0.6667, 0.3573], ["C", 0.8333, 0.1667, 0.3573], ["Si", 1.0, 0.5, 0.3221], ["Si", 0.1667, 0.8333, 0.3221], ["Si", 0.0, 0.0, 0.3221], ["Si", 0.1667, 0.3333, 0.3221], ["Si", 0.3333, 0.6667, 0.3221], ["Si", 0.3333, 0.1667, 0.3221], ["Si", 0.5, 0.5, 0.3221], ["Si", 0.6667, 0.8333, 0.3221], ["Si", 0.5, 1.0, 0.3221], ["Si", 0.6667, 0.3333, 0.3221], ["Si", 0.8333, 0.6667, 0.3221], ["Si", 0.8333, 0.1667, 0.3221], ["C", 0.1667, 0.6667, 0.3104], ["C", 0.3333, 0.0, 0.3104], ["C", 0.1667, 0.1667, 0.3104], ["C", 0.3333, 0.5, 0.3104], ["C", 0.5, 0.8333, 0.3104], ["C", 0.5, 0.3333, 0.3104], ["C", 0.6667, 0.6667, 0.3104], ["C", 0.8333, 0.0, 0.3104], ["C", 0.6667, 0.1667, 0.3104], ["C", 0.8333, 0.5, 0.3104], ["C", 0.0, 0.8333, 0.3104], ["C", 0.0, 0.3333, 0.3104], ["H", 0.1667, 0.6667, 0.2905], ["H", 0.3333, 0.0, 0.2905], ["H", 0.1667, 0.1667, 0.2905], ["H", 0.3333, 0.5, 0.2905], ["H", 0.5, 0.8333, 0.2905], ["H", 0.5, 0.3333, 0.2905], ["H", 0.6667, 0.6667, 0.2905], ["H", 0.8333, 0.0, 0.2905], ["H", 0.6667, 0.1667, 0.2905], ["H", 0.8333, 0.5, 0.2905], ["H", 0.0, 0.8333, 0.2905], ["H", 0.0, 0.3333, 0.2905], ["Si", 0.9979, 0.4998, 0.9998], ["Si", 0.1616, 0.8301, 0.9978], ["Si", 0.0038, 0.0019, 0.9996], ["Si", 0.1685, 0.3393, 0.9989], ["Si", 0.3373, 0.6698, 0.9997], ["Si", 0.335, 0.1718, 0.9979], ["Si", 0.4982, 0.5019, 0.0001], ["Si", 0.67, 0.835, 0.0006], ["Si", 0.4987, 0.9997, 0.0003], ["Si", 0.6684, 0.331, 0.9999], ["Si", 0.8273, 0.6588, 0.9995], ["Si", 0.836, 0.1683, 0.0002], ["C", 0.1672, 0.6668, 0.0106], ["C", 0.33, 0.0003, 0.0105], ["C", 0.1691, 0.1712, 0.0108], ["C", 0.3335, 0.5022, 0.0118], ["C", 0.5023, 0.8348, 0.0118], ["C", 0.5021, 0.3353, 0.0108], ["C", 0.6657, 0.6667, 0.0119], ["C", 0.836, 0.0019, 0.0115], ["C", 0.6675, 0.1654, 0.0117], ["C", 0.8326, 0.4976, 0.012], ["C", 0.9965, 0.8301, 0.0108], ["C", 0.0006, 0.3348, 0.0116], ["Si", 0.1668, 0.6669, 0.0462], ["Si", 0.332, 0.0, 0.046], ["Si", 0.1675, 0.1676, 0.0462], ["Si", 0.3331, 0.5002, 0.0467], ["Si", 0.5002, 0.8333, 0.0468], ["Si", 0.5001, 0.3334, 0.0463], ["Si", 0.6665, 0.6666, 0.0468], ["Si", 0.8339, 0.0004, 0.0467], ["Si", 0.6669, 0.1666, 0.0468], ["Si", 0.8332, 0.4996, 0.0468], ["Si", 0.9996, 0.8327, 0.0462], ["Si", 0.0002, 0.3336, 0.0466], ["C", 0.1667, 0.5, 0.0584], ["C", 0.3333, 0.8333, 0.0584], ["C", 0.1667, 1.0, 0.0584], ["C", 0.3333, 0.3333, 0.0584], ["C", 0.5, 0.6667, 0.0584], ["C", 0.5, 0.1667, 0.0584], ["C", 0.6667, 0.5, 0.0584], ["C", 0.8333, 0.8333, 0.0584], ["C", 0.6667, 1.0, 0.0584], ["C", 0.8333, 0.3333, 0.0584], ["C", 0.0, 0.6667, 0.0584], ["C", 0.0, 0.1667, 0.0584], ["Si", 0.1667, 0.5, 0.0936], ["Si", 0.3333, 0.8333, 0.0936], ["Si", 0.1667, 1.0, 0.0936], ["Si", 0.3333, 0.3333, 0.0936], ["Si", 0.5, 0.6667, 0.0936], ["Si", 0.5, 0.1667, 0.0936], ["Si", 0.6667, 0.5, 0.0936], ["Si", 0.8333, 0.8333, 0.0936], ["Si", 0.6667, 1.0, 0.0936], ["Si", 0.8333, 0.3333, 0.0936], ["Si", 0.0, 0.6667, 0.0936], ["Si", 0.0, 0.1667, 0.0936], ["C", 0.1667, 0.6667, 0.1053], ["C", 0.3333, 0.0, 0.1053], ["C", 0.1667, 0.1667, 0.1053], ["C", 0.3333, 0.5, 0.1053], ["C", 0.5, 0.8333, 0.1053], ["C", 0.5, 0.3333, 0.1053], ["C", 0.6667, 0.6667, 0.1053], ["C", 0.8333, 0.0, 0.1053], ["C", 0.6667, 0.1667, 0.1053], ["C", 0.8333, 0.5, 0.1053], ["C", 0.0, 0.8333, 0.1053], ["C", 0.0, 0.3333, 0.1053], ["Si", 0.1667, 0.6667, 0.1404], ["Si", 0.3333, 0.0, 0.1404], ["Si", 0.1667, 0.1667, 0.1404], ["Si", 0.3333, 0.5, 0.1404], ["Si", 0.5, 0.8333, 0.1404], ["Si", 0.5, 0.3333, 0.1404], ["Si", 0.6667, 0.6667, 0.1404], ["Si", 0.8333, 0.0, 0.1404], ["Si", 0.6667, 0.1667, 0.1404], ["Si", 0.8333, 0.5, 0.1404], ["Si", 0.0, 0.8333, 0.1404], ["Si", 0.0, 0.3333, 0.1404], ["C", 1.0, 0.5, 0.152], ["C", 0.1667, 0.8333, 0.152], ["C", 0.0, 0.0, 0.152], ["C", 0.1667, 0.3333, 0.152], ["C", 0.3333, 0.6667, 0.152], ["C", 0.3333, 0.1667, 0.152], ["C", 0.5, 0.5, 0.152], ["C", 0.6667, 0.8333, 0.152], ["C", 0.5, 1.0, 0.152], ["C", 0.6667, 0.3333, 0.152], ["C", 0.8333, 0.6667, 0.152], ["C", 0.8333, 0.1667, 0.152], ["Si", 1.0, 0.5, 0.1872], ["Si", 0.1667, 0.8333, 0.1872], ["Si", 0.0, 0.0, 0.1872], ["Si", 0.1667, 0.3333, 0.1872], ["Si", 0.3333, 0.6667, 0.1872], ["Si", 0.3333, 0.1667, 0.1872], ["Si", 0.5, 0.5, 0.1872], ["Si", 0.6667, 0.8333, 0.1872], ["Si", 0.5, 1.0, 0.1872], ["Si", 0.6667, 0.3333, 0.1872], ["Si", 0.8333, 0.6667, 0.1872], ["Si", 0.8333, 0.1667, 0.1872], ["C", 0.1667, 0.6667, 0.1989], ["C", 0.3333, 0.0, 0.1989], ["C", 0.1667, 0.1667, 0.1989], ["C", 0.3333, 0.5, 0.1989], ["C", 0.5, 0.8333, 0.1989], ["C", 0.5, 0.3333, 0.1989], ["C", 0.6667, 0.6667, 0.1989], ["C", 0.8333, 0.0, 0.1989], ["C", 0.6667, 0.1667, 0.1989], ["C", 0.8333, 0.5, 0.1989], ["C", 0.0, 0.8333, 0.1989], ["C", 0.0, 0.3333, 0.1989], ["H", 0.1667, 0.6667, 0.2188], ["H", 0.3333, 0.0, 0.2188], ["H", 0.1667, 0.1667, 0.2188], ["H", 0.3333, 0.5, 0.2188], ["H", 0.5, 0.8333, 0.2188], ["H", 0.5, 0.3333, 0.2188], ["H", 0.6667, 0.6667, 0.2188], ["H", 0.8333, 0.0, 0.2188], ["H", 0.6667, 0.1667, 0.2188], ["H", 0.8333, 0.5, 0.2188], ["H", 0.0, 0.8333, 0.2188], ["H", 0.0, 0.3333, 0.2188], ["Sc", 0.5213, 0.6834, 0.9489], ["Sc", 0.7103, 0.4771, 0.7497], ["O", 0.6513, 0.3184, 0.5406], ["O", 0.8426, 0.6931, 0.5406], ["Ca", 0.3311, 0.0002, 0.9493], ["O", 0.5252, 0.4857, 0.5394], ["O", 0.6247, 0.268, 0.7386], ["O", 0.5619, 0.7331, 0.7011], ["Ca", 0.0644, 0.8492, 0.7144], ["Ca", 0.2092, 0.0777, 0.6153], ["Ca", 0.0336, 0.1753, 0.9439], ["O", 0.3987, 0.5134, 0.6401], ["Sc", 0.972, 0.6268, 0.6627], ["Ca", 0.7674, 0.0846, 0.837], ["Ca", 0.2678, 0.2661, 0.6676], ["O", 0.0066, 0.0057, 0.9695], ["O", 0.8915, 0.4338, 0.6804], ["O", 0.6977, 0.2096, 0.9192], ["Ca", 0.4161, 0.8464, 0.5653], ["O", 0.8898, 0.7538, 0.6787], ["O", 0.0005, 0.9867, 0.5408], ["O", 0.6759, 0.8359, 0.9695], ["O", 0.669, 0.027, 0.7455], ["O", 0.6921, 0.6794, 0.5912], ["Ca", 0.4379, 0.1867, 0.5672], ["Sc", 0.5093, 0.053, 0.7277], ["O", 0.7963, 0.1881, 0.8], ["O", 0.5889, 0.5669, 0.7408], ["Sc", 0.6852, 0.8418, 0.9018], ["O", 0.8345, 0.2823, 0.8584], ["Sc", 0.8379, 0.3269, 0.9476], ["O", 0.8489, 0.5767, 0.7223], ["Ca", 0.4156, 0.4965, 0.7107], ["Sc", 0.7797, 0.2381, 0.7631], ["O", 0.1509, 0.7147, 0.6841], ["O", 0.3213, 0.6375, 0.5932], ["O", 0.5157, 0.0326, 0.5408], ["O", 0.4934, 0.5114, 0.9695], ["O", 0.3032, 0.9431, 0.7233], ["Ca", 0.6313, 0.9324, 0.6745], ["O", 0.1531, 0.8233, 0.9675], ["Sc", 0.8631, 0.0757, 0.6166], ["Ca", 0.2116, 0.7534, 0.6166], ["Ca", 0.6365, 0.801, 0.7422], ["O", 0.3415, 0.9815, 0.5933], ["O", 0.2863, 0.2714, 0.5859], ["O", 0.7911, 0.8766, 0.6362], ["Ca", 0.7406, 0.1923, 0.5655], ["O", 0.7978, 0.4347, 0.779], ["O", 0.9616, 0.948, 0.5919], ["Sc", 0.8762, 0.42, 0.6138], ["Ca", 0.5394, 0.0981, 0.6235], ["O", 0.9863, 0.4925, 0.9691], ["O", 0.1819, 0.3591, 0.5403], ["Ca", 0.839, 0.3851, 0.817], ["O", 0.0695, 0.1668, 0.6382], ["O", 0.4363, 0.8518, 0.6442], ["O", 0.8084, 0.5515, 0.6338], ["Ca", 0.5632, 0.4373, 0.6421], ["Sc", 0.8707, 0.7549, 0.6175], ["Ca", 0.8749, 0.8189, 0.9465], ["Ca", 0.059, 0.1772, 0.5654], ["O", 0.1961, 0.4157, 0.6898], ["O", 0.8414, 0.9897, 0.9216], ["O", 0.5574, 0.0814, 0.6919], ["O", 0.7342, 0.9944, 0.875], ["O", 0.6711, 0.3075, 0.595], ["Sc", 0.7712, 0.8567, 0.5689], ["Ca", 0.0295, 0.5023, 0.7142], ["O", 0.9764, 0.6135, 0.5904], ["O", 0.3264, 0.6536, 0.5403], ["O", 0.9422, 0.306, 0.7401], ["O", 0.6476, 0.8273, 0.54], ["O", 0.4992, 0.9977, 0.9702], ["Sc", 0.9654, 0.9618, 0.6648], ["Ca", 0.966, 0.2902, 0.6642], ["O", 0.4055, 0.1869, 0.6443], ["O", 0.5661, 0.4611, 0.6862], ["O", 0.074, 0.521, 0.637], ["O", 0.6946, 0.9683, 0.59], ["Ca", 0.6579, 0.0095, 0.9445], ["O", 0.988, 0.3388, 0.921], ["Ca", 0.7369, 0.5102, 0.5666], ["O", 0.8426, 0.1742, 0.9689], ["Ca", 0.5351, 0.7366, 0.6185], ["O", 0.0658, 0.8416, 0.6352], ["O", 0.2056, 0.8408, 0.5395], ["O", 0.8681, 0.1588, 0.5391], ["Ca", 0.318, 0.9677, 0.6768], ["O", 0.7868, 0.1899, 0.6337], ["Ca", 0.1092, 0.5232, 0.5663], ["Ca", 0.2005, 0.4035, 0.6156], ["Sc", 0.7331, 0.672, 0.7042], ["O", 0.1681, 0.3571, 0.9687], ["Ca", 0.6728, 0.3309, 0.6956], ["O", 0.974, 0.3027, 0.5922], ["O", 0.8718, 0.0636, 0.6819], ["O", 0.5149, 0.8102, 0.921], ["O", 0.96, 0.4865, 0.5386], ["Ca", 0.0454, 0.8252, 0.5644], ["Ca", 0.6184, 0.4538, 0.946], ["Ca", 0.3852, 0.5032, 0.5649], ["O", 0.6791, 0.3248, 0.9693], ["Ca", 0.1667, 0.5342, 0.9457], ["O", 0.3529, 0.6748, 0.969], ["Ca", 0.2899, 0.6209, 0.6658], ["Ca", 0.9083, 0.0975, 0.7223], ["O", 0.3432, 0.1825, 0.9676], ["Sc", 0.8261, 0.2025, 0.8927], ["O", 0.6625, 0.6627, 0.923], ["O", 0.1477, 0.0424, 0.6847], ["O", 0.804, 0.633, 0.9697], ["O", 0.8516, 0.8597, 0.7264]]}, "structure_after_r2scan": {"lattice_angstrom": [[9.228, 5.328, 0.0], [-9.228, 5.328, 0.0], [0.0, 0.0, 53.813]], "sites_fractional": [["Si", 0.9905, 0.4918, 0.5095], ["Si", 0.1682, 0.8272, 0.5101], ["Si", 0.9987, 0.9965, 0.51], ["Si", 0.1703, 0.3399, 0.5092], ["Si", 0.3312, 0.6647, 0.5102], ["Si", 0.331, 0.1657, 0.5018], ["Si", 0.5038, 0.5004, 0.5101], ["Si", 0.6611, 0.8316, 0.5102], ["Si", 0.5038, 0.0082, 0.5107], ["Si", 0.6659, 0.3327, 0.5099], ["Si", 0.8356, 0.6725, 0.5104], ["Si", 0.839, 0.1611, 0.5098], ["C", 0.1629, 0.6603, 0.498], ["C", 0.333, 0.9986, 0.4978], ["C", 0.1641, 0.1671, 0.4978], ["C", 0.3382, 0.5024, 0.4977], ["C", 0.497, 0.8361, 0.4987], ["C", 0.4997, 0.3322, 0.4973], ["C", 0.667, 0.6679, 0.4982], ["C", 0.8318, 0.9938, 0.4977], ["C", 0.6718, 0.1686, 0.4984], ["C", 0.8292, 0.5016, 0.498], ["C", 0.0043, 0.8341, 0.4981], ["C", 0.0003, 0.3312, 0.4974], ["Si", 0.1652, 0.6647, 0.4629], ["Si", 0.3332, 0.9988, 0.4619], ["Si", 0.1652, 0.1666, 0.4618], ["Si", 0.3345, 0.5013, 0.4628], ["Si", 0.4998, 0.834, 0.4632], ["Si", 0.5008, 0.334, 0.4617], ["Si", 0.6667, 0.6674, 0.463], ["Si", 0.8325, 0.998, 0.4628], ["Si", 0.6685, 0.167, 0.4631], ["Si", 0.8327, 0.5004, 0.4629], ["Si", 0.0001, 0.8326, 0.4629], ["Si", 0.0, 0.3333, 0.4627], ["C", 0.1667, 0.5, 0.4509], ["C", 0.3333, 0.8333, 0.4509], ["C", 0.1667, 1.0, 0.4509], ["C", 0.3333, 0.3333, 0.4509], ["C", 0.5, 0.6667, 0.4509], ["C", 0.5, 0.1667, 0.4509], ["C", 0.6667, 0.5, 0.4509], ["C", 0.8333, 0.8333, 0.4509], ["C", 0.6667, 1.0, 0.4509], ["C", 0.8333, 0.3333, 0.4509], ["C", 0.0, 0.6667, 0.4509], ["C", 0.0, 0.1667, 0.4509], ["Si", 0.1667, 0.5, 0.4157], ["Si", 0.3333, 0.8333, 0.4157], ["Si", 0.1667, 1.0, 0.4157], ["Si", 0.3333, 0.3333, 0.4157], ["Si", 0.5, 0.6667, 0.4157], ["Si", 0.5, 0.1667, 0.4157], ["Si", 0.6667, 0.5, 0.4157], ["Si", 0.8333, 0.8333, 0.4157], ["Si", 0.6667, 1.0, 0.4157], ["Si", 0.8333, 0.3333, 0.4157], ["Si", 0.0, 0.6667, 0.4157], ["Si", 0.0, 0.1667, 0.4157], ["C", 0.1667, 0.6667, 0.404], ["C", 0.3333, 0.0, 0.404], ["C", 0.1667, 0.1667, 0.404], ["C", 0.3333, 0.5, 0.404], ["C", 0.5, 0.8333, 0.404], ["C", 0.5, 0.3333, 0.404], ["C", 0.6667, 0.6667, 0.404], ["C", 0.8333, 0.0, 0.404], ["C", 0.6667, 0.1667, 0.404], ["C", 0.8333, 0.5, 0.404], ["C", 0.0, 0.8333, 0.404], ["C", 0.0, 0.3333, 0.404], ["Si", 0.1667, 0.6667, 0.3689], ["Si", 0.3333, 0.0, 0.3689], ["Si", 0.1667, 0.1667, 0.3689], ["Si", 0.3333, 0.5, 0.3689], ["Si", 0.5, 0.8333, 0.3689], ["Si", 0.5, 0.3333, 0.3689], ["Si", 0.6667, 0.6667, 0.3689], ["Si", 0.8333, 0.0, 0.3689], ["Si", 0.6667, 0.1667, 0.3689], ["Si", 0.8333, 0.5, 0.3689], ["Si", 0.0, 0.8333, 0.3689], ["Si", 0.0, 0.3333, 0.3689], ["C", 1.0, 0.5, 0.3573], ["C", 0.1667, 0.8333, 0.3573], ["C", 0.0, 0.0, 0.3573], ["C", 0.1667, 0.3333, 0.3573], ["C", 0.3333, 0.6667, 0.3573], ["C", 0.3333, 0.1667, 0.3573], ["C", 0.5, 0.5, 0.3573], ["C", 0.6667, 0.8333, 0.3573], ["C", 0.5, 1.0, 0.3573], ["C", 0.6667, 0.3333, 0.3573], ["C", 0.8333, 0.6667, 0.3573], ["C", 0.8333, 0.1667, 0.3573], ["Si", 1.0, 0.5, 0.3221], ["Si", 0.1667, 0.8333, 0.3221], ["Si", 0.0, 0.0, 0.3221], ["Si", 0.1667, 0.3333, 0.3221], ["Si", 0.3333, 0.6667, 0.3221], ["Si", 0.3333, 0.1667, 0.3221], ["Si", 0.5, 0.5, 0.3221], ["Si", 0.6667, 0.8333, 0.3221], ["Si", 0.5, 1.0, 0.3221], ["Si", 0.6667, 0.3333, 0.3221], ["Si", 0.8333, 0.6667, 0.3221], ["Si", 0.8333, 0.1667, 0.3221], ["C", 0.1667, 0.6667, 0.3104], ["C", 0.3333, 0.0, 0.3104], ["C", 0.1667, 0.1667, 0.3104], ["C", 0.3333, 0.5, 0.3104], ["C", 0.5, 0.8333, 0.3104], ["C", 0.5, 0.3333, 0.3104], ["C", 0.6667, 0.6667, 0.3104], ["C", 0.8333, 0.0, 0.3104], ["C", 0.6667, 0.1667, 0.3104], ["C", 0.8333, 0.5, 0.3104], ["C", 0.0, 0.8333, 0.3104], ["C", 0.0, 0.3333, 0.3104], ["H", 0.1667, 0.6667, 0.2905], ["H", 0.3333, 0.0, 0.2905], ["H", 0.1667, 0.1667, 0.2905], ["H", 0.3333, 0.5, 0.2905], ["H", 0.5, 0.8333, 0.2905], ["H", 0.5, 0.3333, 0.2905], ["H", 0.6667, 0.6667, 0.2905], ["H", 0.8333, 0.0, 0.2905], ["H", 0.6667, 0.1667, 0.2905], ["H", 0.8333, 0.5, 0.2905], ["H", 0.0, 0.8333, 0.2905], ["H", 0.0, 0.3333, 0.2905], ["Si", 0.9968, 0.4988, 0.0001], ["Si", 0.1614, 0.8296, 0.998], ["Si", 0.0027, 0.0009, 0.9999], ["Si", 0.1677, 0.3383, 0.9992], ["Si", 0.3357, 0.6683, 0.0002], ["Si", 0.3335, 0.1707, 0.9981], ["Si", 0.4975, 0.5009, 0.0005], ["Si", 0.6687, 0.8342, 0.001], ["Si", 0.4975, 0.9993, 0.0005], ["Si", 0.6677, 0.3308, 0.0001], ["Si", 0.8278, 0.6594, 0.9997], ["Si", 0.8347, 0.167, 0.0006], ["C", 0.1662, 0.6659, 0.0107], ["C", 0.3294, 0.9998, 0.0106], ["C", 0.1679, 0.1701, 0.0109], ["C", 0.3328, 0.5011, 0.012], ["C", 0.5012, 0.8342, 0.0119], ["C", 0.5013, 0.3345, 0.0108], ["C", 0.6654, 0.6662, 0.0119], ["C", 0.835, 0.0009, 0.0116], ["C", 0.6666, 0.165, 0.0118], ["C", 0.8321, 0.4977, 0.012], ["C", 0.9966, 0.83, 0.0108], ["C", 0.9996, 0.3339, 0.0116], ["Si", 0.1665, 0.6666, 0.0463], ["Si", 0.3318, 0.9999, 0.0461], ["Si", 0.1672, 0.1674, 0.0462], ["Si", 0.333, 0.4999, 0.0468], ["Si", 0.5001, 0.8332, 0.0469], ["Si", 0.5001, 0.3333, 0.0464], ["Si", 0.6665, 0.6665, 0.0469], ["Si", 0.8337, 0.0002, 0.0468], ["Si", 0.6667, 0.1665, 0.0468], ["Si", 0.8332, 0.4996, 0.0469], ["Si", 0.9995, 0.8326, 0.0462], ["Si", 0.0, 0.3334, 0.0467], ["C", 0.1667, 0.5, 0.0584], ["C", 0.3333, 0.8333, 0.0584], ["C", 0.1667, 1.0, 0.0584], ["C", 0.3333, 0.3333, 0.0584], ["C", 0.5, 0.6667, 0.0584], ["C", 0.5, 0.1667, 0.0584], ["C", 0.6667, 0.5, 0.0584], ["C", 0.8333, 0.8333, 0.0584], ["C", 0.6667, 1.0, 0.0584], ["C", 0.8333, 0.3333, 0.0584], ["C", 0.0, 0.6667, 0.0584], ["C", 0.0, 0.1667, 0.0584], ["Si", 0.1667, 0.5, 0.0936], ["Si", 0.3333, 0.8333, 0.0936], ["Si", 0.1667, 1.0, 0.0936], ["Si", 0.3333, 0.3333, 0.0936], ["Si", 0.5, 0.6667, 0.0936], ["Si", 0.5, 0.1667, 0.0936], ["Si", 0.6667, 0.5, 0.0936], ["Si", 0.8333, 0.8333, 0.0936], ["Si", 0.6667, 1.0, 0.0936], ["Si", 0.8333, 0.3333, 0.0936], ["Si", 0.0, 0.6667, 0.0936], ["Si", 0.0, 0.1667, 0.0936], ["C", 0.1667, 0.6667, 0.1053], ["C", 0.3333, 0.0, 0.1053], ["C", 0.1667, 0.1667, 0.1053], ["C", 0.3333, 0.5, 0.1053], ["C", 0.5, 0.8333, 0.1053], ["C", 0.5, 0.3333, 0.1053], ["C", 0.6667, 0.6667, 0.1053], ["C", 0.8333, 0.0, 0.1053], ["C", 0.6667, 0.1667, 0.1053], ["C", 0.8333, 0.5, 0.1053], ["C", 0.0, 0.8333, 0.1053], ["C", 0.0, 0.3333, 0.1053], ["Si", 0.1667, 0.6667, 0.1404], ["Si", 0.3333, 0.0, 0.1404], ["Si", 0.1667, 0.1667, 0.1404], ["Si", 0.3333, 0.5, 0.1404], ["Si", 0.5, 0.8333, 0.1404], ["Si", 0.5, 0.3333, 0.1404], ["Si", 0.6667, 0.6667, 0.1404], ["Si", 0.8333, 0.0, 0.1404], ["Si", 0.6667, 0.1667, 0.1404], ["Si", 0.8333, 0.5, 0.1404], ["Si", 0.0, 0.8333, 0.1404], ["Si", 0.0, 0.3333, 0.1404], ["C", 1.0, 0.5, 0.152], ["C", 0.1667, 0.8333, 0.152], ["C", 0.0, 0.0, 0.152], ["C", 0.1667, 0.3333, 0.152], ["C", 0.3333, 0.6667, 0.152], ["C", 0.3333, 0.1667, 0.152], ["C", 0.5, 0.5, 0.152], ["C", 0.6667, 0.8333, 0.152], ["C", 0.5, 1.0, 0.152], ["C", 0.6667, 0.3333, 0.152], ["C", 0.8333, 0.6667, 0.152], ["C", 0.8333, 0.1667, 0.152], ["Si", 1.0, 0.5, 0.1872], ["Si", 0.1667, 0.8333, 0.1872], ["Si", 0.0, 0.0, 0.1872], ["Si", 0.1667, 0.3333, 0.1872], ["Si", 0.3333, 0.6667, 0.1872], ["Si", 0.3333, 0.1667, 0.1872], ["Si", 0.5, 0.5, 0.1872], ["Si", 0.6667, 0.8333, 0.1872], ["Si", 0.5, 1.0, 0.1872], ["Si", 0.6667, 0.3333, 0.1872], ["Si", 0.8333, 0.6667, 0.1872], ["Si", 0.8333, 0.1667, 0.1872], ["C", 0.1667, 0.6667, 0.1989], ["C", 0.3333, 0.0, 0.1989], ["C", 0.1667, 0.1667, 0.1989], ["C", 0.3333, 0.5, 0.1989], ["C", 0.5, 0.8333, 0.1989], ["C", 0.5, 0.3333, 0.1989], ["C", 0.6667, 0.6667, 0.1989], ["C", 0.8333, 0.0, 0.1989], ["C", 0.6667, 0.1667, 0.1989], ["C", 0.8333, 0.5, 0.1989], ["C", 0.0, 0.8333, 0.1989], ["C", 0.0, 0.3333, 0.1989], ["H", 0.1667, 0.6667, 0.2188], ["H", 0.3333, 0.0, 0.2188], ["H", 0.1667, 0.1667, 0.2188], ["H", 0.3333, 0.5, 0.2188], ["H", 0.5, 0.8333, 0.2188], ["H", 0.5, 0.3333, 0.2188], ["H", 0.6667, 0.6667, 0.2188], ["H", 0.8333, 0.0, 0.2188], ["H", 0.6667, 0.1667, 0.2188], ["H", 0.8333, 0.5, 0.2188], ["H", 0.0, 0.8333, 0.2188], ["H", 0.0, 0.3333, 0.2188], ["Sc", 0.516, 0.6809, 0.9499], ["Sc", 0.6945, 0.457, 0.7526], ["O", 0.6487, 0.3287, 0.5401], ["O", 0.8457, 0.6949, 0.5408], ["Ca", 0.3288, 0.9997, 0.9496], ["O", 0.5172, 0.4897, 0.5401], ["O", 0.612, 0.2498, 0.7408], ["O", 0.5628, 0.7273, 0.705], ["Ca", 0.062, 0.8405, 0.715], ["Ca", 0.2076, 0.0925, 0.6161], ["Ca", 0.0322, 0.1752, 0.945], ["O", 0.3884, 0.5142, 0.6423], ["Sc", 0.9617, 0.6117, 0.6642], ["Ca", 0.7837, 0.0716, 0.8383], ["Ca", 0.2527, 0.2555, 0.6694], ["O", 0.0032, 0.0034, 0.9697], ["O", 0.8792, 0.4194, 0.6818], ["O", 0.697, 0.2009, 0.9194], ["Ca", 0.4571, 0.8545, 0.5653], ["O", 0.8802, 0.7401, 0.6812], ["O", 0.007, 0.002, 0.5403], ["O", 0.6737, 0.8342, 0.9697], ["O", 0.6578, 0.0102, 0.7481], ["O", 0.6917, 0.6855, 0.592], ["Ca", 0.4489, 0.1781, 0.5668], ["Sc", 0.5016, 0.0371, 0.7295], ["O", 0.7931, 0.1724, 0.8015], ["O", 0.5772, 0.5524, 0.7446], ["Sc", 0.6749, 0.8353, 0.9021], ["O", 0.8442, 0.268, 0.8589], ["Sc", 0.8351, 0.3229, 0.9484], ["O", 0.831, 0.553, 0.7248], ["Ca", 0.4087, 0.493, 0.713], ["Sc", 0.7685, 0.2192, 0.765], ["O", 0.1381, 0.705, 0.6864], ["O", 0.3198, 0.6507, 0.594], ["O", 0.5011, 0.0325, 0.5407], ["O", 0.4935, 0.5104, 0.9697], ["O", 0.296, 0.934, 0.7253], ["Ca", 0.6252, 0.9162, 0.6763], ["O", 0.1538, 0.8224, 0.9677], ["Sc", 0.8516, 0.0492, 0.6189], ["Ca", 0.2131, 0.7704, 0.6179], ["Ca", 0.6354, 0.7896, 0.7457], ["O", 0.341, 0.9936, 0.5954], ["O", 0.2676, 0.2821, 0.5885], ["O", 0.7746, 0.8697, 0.639], ["Ca", 0.7892, 0.2677, 0.5619], ["O", 0.7785, 0.4113, 0.7821], ["O", 0.9515, 0.9707, 0.5928], ["Sc", 0.8654, 0.4006, 0.6155], ["Ca", 0.5372, 0.1029, 0.6236], ["O", 0.9846, 0.489, 0.9692], ["O", 0.1832, 0.3483, 0.5391], ["Ca", 0.8309, 0.3655, 0.8195], ["O", 0.0579, 0.1603, 0.6397], ["O", 0.4234, 0.8503, 0.6467], ["O", 0.8004, 0.5438, 0.635], ["Ca", 0.5563, 0.4419, 0.646], ["Sc", 0.8743, 0.7345, 0.6161], ["Ca", 0.8675, 0.8202, 0.947], ["Ca", 0.0484, 0.1889, 0.5656], ["O", 0.1862, 0.4101, 0.6922], ["O", 0.836, 0.9979, 0.9206], ["O", 0.5533, 0.0689, 0.6939], ["O", 0.725, 0.9756, 0.8744], ["O", 0.6696, 0.3091, 0.5944], ["Sc", 0.764, 0.8641, 0.5705], ["Ca", 0.0192, 0.4852, 0.7154], ["O", 0.9818, 0.6693, 0.5923], ["O", 0.3266, 0.6582, 0.5406], ["O", 0.9291, 0.2896, 0.7415], ["O", 0.6437, 0.8279, 0.5407], ["O", 0.4964, 0.9978, 0.9704], ["Sc", 0.9593, 0.943, 0.6652], ["Ca", 0.9541, 0.2742, 0.6655], ["O", 0.403, 0.1908, 0.6463], ["O", 0.5591, 0.4548, 0.6895], ["O", 0.0676, 0.5258, 0.639], ["O", 0.6736, 0.95, 0.5929], ["Ca", 0.6528, 0.0055, 0.9452], ["O", 0.9876, 0.3348, 0.9214], ["Ca", 0.7093, 0.5201, 0.566], ["O", 0.84, 0.1709, 0.9692], ["Ca", 0.5282, 0.7347, 0.6197], ["O", 0.0552, 0.8496, 0.6376], ["O", 0.1855, 0.8227, 0.5401], ["O", 0.8527, 0.1462, 0.5396], ["Ca", 0.3168, 0.9621, 0.6776], ["O", 0.7915, 0.198, 0.6326], ["Ca", 0.1197, 0.5931, 0.5658], ["Ca", 0.1939, 0.4164, 0.6154], ["Sc", 0.7282, 0.6595, 0.7073], ["O", 0.1673, 0.357, 0.9689], ["Ca", 0.6627, 0.3191, 0.6982], ["O", 0.9849, 0.3574, 0.5905], ["O", 0.865, 0.0514, 0.6833], ["O", 0.5076, 0.8059, 0.9216], ["O", 0.9606, 0.4676, 0.5392], ["Ca", 0.0463, 0.8551, 0.5639], ["Ca", 0.6225, 0.4587, 0.9467], ["Ca", 0.362, 0.496, 0.5641], ["O", 0.6786, 0.3247, 0.9694], ["Ca", 0.1643, 0.5323, 0.9461], ["O", 0.3502, 0.6726, 0.9694], ["Ca", 0.2737, 0.6133, 0.6668], ["Ca", 0.8983, 0.0819, 0.7235], ["O", 0.3395, 0.1803, 0.9678], ["Sc", 0.8277, 0.1884, 0.8949], ["O", 0.6607, 0.6631, 0.9232], ["O", 0.1405, 0.0311, 0.686], ["O", 0.8054, 0.6352, 0.9696], ["O", 0.8484, 0.8478, 0.7296]]}, "definitions": "The barrier for holes is the channel's valence edge less the insulator's, and that for electrons is the insulator's conduction edge less the channel's. By our own rule, the glass's valence edge passes over one filled level for every 20 anions, which in oxides usually puts it 0.2 to 0.7 eV under the highest, and with nitrogen can put it further. Its conduction edge passes over up to as many empty levels that are spread over fewer than ten atoms.", "run_times": ["r²SCAN and HSE06 on the channel's crystal (8 atoms): 8 s on 16 vCPUs (Intel Xeon).", "melt, quench and vibrations of the glass with PET-MAD, 6 runs (114 atoms): 2,068 to 5,602 s each on 4 vCPUs (AMD EPYC).", "r²SCAN relaxation of the glass in the DFT code, 6 runs (114 atoms): 132 to 602 s each on 16 vCPUs (AMD EPYC, Intel Xeon).", "levels of the glass in the DFT code, once with HSE06 and twice with dielectric-dependent PBE0, 6 runs (114 atoms): 355 to 1,069 s each on 16 vCPUs (AMD EPYC, Intel Xeon).", "melt and quench of the insulator on the channel with PET-MAD, 10 runs (281 atoms): 759 to 2,661 s each on 16 vCPUs (AMD EPYC, Intel Xeon).", "r²SCAN relaxation of the stack in the DFT code, 10 runs (377 atoms): 207 to 1,723 s each on 16 vCPUs (AMD EPYC, Intel Xeon)."]}